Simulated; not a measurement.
{"formula": "AlN", "space_group": "P6_3mc", "property": "a first look at the phonon spectrum and its stability", "method": {"name": "harmonic phonons in a learned potential, starting from the crystal as relaxed in r²SCAN", "program": "the learned potential PET-OMat", "settings": {"potential": "PET-OMat"}, "run_in": "PET-OMat", "by_quantity": ["standard entropy: PET-OMat, harmonic, on a structure that the potential relaxed and DFT didn't, at 298 K", "heat capacity: PET-OMat, harmonic, at constant volume, on a structure that the potential relaxed and DFT didn't, at 298 K", "highest phonon at Γ without LO–TO splitting: PET-OMat, harmonic, on a structure that the potential relaxed and DFT didn't"], "in_general": "The potential, and not DFT, relaxes the crystal. Force constants come from moving each atom in a supercell. A potential has no electric fields or spins, so the LO–TO splitting is missing. In PET-MAD, 14 of 217 non-magnetic crystals known at room temperature have imaginary modes, and nine in ten of the stable ones' entropies lie within 8% of measured ones (CRC Handbook; Robie and Hemingway, 1995). The potential gives the forces, and no DFT is run. Our own scripts relax the crystal, and find the force constants and frequencies at the calculated wavevectors. phonopy interpolates, and the scripts sum over its modes."}, "notes": ["Dispersion: every mode's frequency in cm⁻¹ along three lines from Γ, in the reciprocal axes of the conventional cell, up to the wave that doubles the primitive cell. A point with * is interpolated."], "values": {"has_no_imaginary_phonon_by_a_learned_potential": true, "lowest_optical_phonon_at_Γ_(negative_if_imaginary)_by_a_learned_potential_in_cm⁻¹": 231, "highest_phonon_at_Γ_without_the_LO_shift_by_a_learned_potential_in_cm⁻¹": 705, "lowest_phonon_among_the_waves_that_double_the_cell_(negative_if_imaginary)_by_a_learned_potential_in_cm⁻¹": 170, "most_imaginary_phonon_(negative_or_0_if_there_is_none)_by_a_learned_potential_in_cm⁻¹": 0, "top_of_the_phonon_spectrum_by_a_learned_potential_in_cm⁻¹": 860, "mean_phonon_frequency_by_a_learned_potential_in_cm⁻¹": 508, "ratio_of_the_lowest_phonon_gap's_upper_edge_to_its_lower_(1_if_there_is_no_gap)_by_a_learned_potential": 1.08, "zero-point_energy_by_a_learned_potential_in_meV_per_atom": 94.6, "vibrational_entropy_at_298_K_by_a_learned_potential_in_J/(K·mol_of_atoms)": 10.6, "harmonic_heat_capacity_at_298_K_by_a_learned_potential_in_J/(K·mol_of_atoms)": 15.4}, "structure": {"cell": {"a": 3.107, "c": 4.978}, "sites": [["Al", "2b", "1/3", "2/3", 0], ["N", "2b", "1/3", "2/3", 0.3816]], "relaxed_in": "r²SCAN", "starting_structure": "a measured one from the Crystallography Open Database"}, "notes_on_the_results": {"notes": ["Harmonic phonons in the learned potential PET-OMat, which learned PBE, from moving each atom in a supercell at least 12 Å across. The potential itself relaxed the crystal, to 10.63 Å³ per atom, and every value here is for that structure, which DFT didn't relax. The potential has no electric fields, so a polar insulator's LO–TO splitting is missing, and the top of its spectrum may be too low.", "Stability: no mode is imaginary at the wavevectors that were calculated, and the interpolation finds none between them, though it can miss a weak instability to a uniform strain.", "At Γ the optical modes are at 231 (×2), 534, 599, 637 (×2), 647 (×2) and 705 cm⁻¹. The whole spectrum's top is 860 cm⁻¹.", "On the zone's boundary, where a wave doubles the cell, the lowest mode at each point is 170 cm⁻¹ at A, 223 cm⁻¹ at M and 270 cm⁻¹ at L. The softest has 68% of its kinetic energy on Al and 32% on N, and moves the atoms mostly perpendicular to c.", "Branches, with each element's share of their kinetic energy: 6 from 0 to 557 cm⁻¹ (78% Al, 22% N); 6 from 599 to 860 cm⁻¹ (78% N, 22% Al). The gap between them is 42 cm⁻¹ wide, and the frequency of its upper edge is 1.08 times that of its lower edge.", "The mean frequency is 508 cm⁻¹. By element it is 419 for Al and 598 for N. At 298 K the root-mean-square displacement along one axis, averaged over all directions, is 0.057 Å for Al and 0.060 Å for N.", "The zero-point energy is 94.6 meV per atom, and the vibrational free energy, with it, is 83 meV per atom at 298 K, 28 at 600 K and −97 at 1000 K. At 298 K the entropy is 10.6 and the heat capacity at constant volume 15.4 J/(K·mol of atoms), which is 62% of 3R. These leave out anharmonicity, thermal expansion and any part of the electrons or spins.", "Along (ζ, 0, 0), ζ = 0: 0 (×3), 231 (×2), 534, 599, 637 (×2), 647 (×2), 705; ζ = 1/8*: 88, 90, 165, 245, 289, 518, 600, 635, 650, 652, 703, 736; ζ = 1/4: 164, 179, 290, 311, 386, 488, 603, 637, 649, 656, 703, 838; ζ = 3/8*: 208, 257, 326, 411, 426, 504, 612, 636, 645, 648, 697, 813; ζ = 1/2: 223, 295, 331, 393, 493, 511, 621, 638, 650, 655, 706, 729.", "Along (ζ, ζ, 0), ζ = 0: as above; ζ = 1/6*: 204, 217, 321, 336, 399, 482, 605, 649, 651, 660, 701, 829; ζ = 1/4: 288, 307, 392, 393, 422, 491, 618, 629, 664, 671, 686, 751; ζ = 1/3*: 347 (×2), 356, 423, 455 (×2), 627 (×2), 671 (×2), 675, 706; ζ = 1/2: 223, 295, 331, 393, 493, 511, 621, 638, 650, 655, 706, 729.", "Along (0, 0, ζ), ζ = 0: as above; ζ = 1/8*: 49 (×2), 98, 228 (×2), 510, 637 (×2), 647 (×2), 688, 726; ζ = 1/4: 95 (×2), 180, 216 (×2), 472, 638 (×2), 646 (×2), 746, 820; ζ = 3/8*: 136 (×2), 197 (×2), 256, 421, 639 (×2), 644 (×2), 762, 859; ζ = 1/2: 170 (×4), 343 (×2), 641 (×4), 812 (×2)."]}, "run_times": {"this_calculation": ["The learned potential PET-OMat, relaxation, and finite-displacement phonons in a supercell (256 atoms, 24 displacements): 30 s on 4 vCPUs (AMD EPYC).", "phonopy, phonon spectrum and thermal properties from given force constants (4 atoms): 2 s on 4 vCPUs (Intel Xeon).", "phonopy, phonon dispersion from given force constants (4 atoms): 1 s on 4 vCPUs (Intel Xeon).", "Together these used 2.2 vCPU-minutes."]}}